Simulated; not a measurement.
{"formula": "Sc2SnPo4", "space_group": "C2/m", "property": "Mössbauer parameters", "of": {"nucleus": "119Sn"}, "method": {"name": "r²SCAN+rVV10", "program": "our DFT code", "known_error": "In our tests its isomer shifts missed 27 measured ones by 0.12 mm/s on average, and its splittings were typically a quarter off, and too large for tin(II)."}, "notes": ["The parameters are for atoms at rest. Velocities are for the γ ray of 23.87 keV. The splitting has the sign of eQVzz, for the excited level's tabulated quadrupole moment Q of −132 mb (Stone, IAEA, INDC(NDS)-0833, 2021).", "The isomer shift is against CaSnO₃ or SnO₂, from the density at the nucleus by a straight line that is fitted to the measured shifts of 27 sites. How well it ranks similar crystals hasn't been tested.", "Spin–orbit coupling is left out, which can move the gradients at and beside Sn and Po. In our tests it moved some heavy elements' by next to nothing, and Bi's in Bi₂Se₃ by over half.", "The remaining notes are on the crystal's structure and ground state.", "Nearly all the compounds of Po from which the hull is built are copies of like elements' compounds, so a missing competing phase is likelier than usual.", "Without spin–orbit coupling, the gap in r²SCAN+rVV10 of a compound of Pb, Bi or Po can be far wider than the real one, as it is in PbTe and Bi₂Te₃.", "With spin–orbit coupling a gap in r²SCAN+rVV10 is usually too narrow, so it needn't be nearer the real one than the gap without."], "values": {"sites": {"Sn": {"isomer_shift_mm_per_s": 3.65, "quadrupole_splitting_mm_per_s": -0.1, "Vzz_1e21_V_per_m2": 1.17, "asymmetry": 0.32, "Vzz_axis": "along c"}}}, "structure": {"cell": {"a": 16.433, "b": 4.294, "c": 7.424, "beta": 115.01}, "sites": [["Sc", "4i", 0.2545, 0, 0.2794], ["Sn", "2a", 0, 0, 0], ["Po", "4i", 0.1252, 0, 0.4715], ["Po", "4i", 0.358, 0, 0.0226]], "relaxed_in": "r²SCAN+rVV10", "starting_structure": "a guess, made by putting other elements into another crystal's structure, with its cell estimated from like compounds, by learned potentials and a fit to DFT's volumes"}, "ground_state": {"method": "r²SCAN+rVV10", "program": "our DFT code", "energy_above_hull_meV_per_atom": 45, "magnetic_order": "none"}, "repeats": [{"of": "a Mössbauer calculation", "report": ["Mössbauer parameters of ¹¹⁹Sn, by VASP in r²SCAN+rVV10, for the crystal at rest and without moments. Every atom is held where it was in our DFT code's calculation of the quadrupole splitting.", "Sn: quadrupole splitting −0.09 mm/s, from Vzz = +1.11 along c and η = 0.21.", "Vzz is in 10²¹ V/m², and the splitting is for Q = −132 mb.", "Spin–orbit coupling is left out, which can move the gradients at and beside Sn and Po.", "By ABINIT in r²SCAN, with every atom held where it was in our DFT code's calculation, the isomer shift of ¹¹⁹Sn is +3.67 mm/s at Sn. ABINIT freezes the core electrons, so it has a straight-line calibration of its own, which misses 27 measured sites by 0.12 mm/s on average.", "ABINIT's shift is for our DFT code's structure, and comes from a line of its own, fitted to nearly the same measured crystals. It leaves out the dispersion correction. The number of sites follows from the structure, which the repeat holds, so it isn't checked."]}], "notes_on_the_results": {"notes": ["By Löwdin's projections, Sn's valence shell holds 1.91 s and 1.93 p electrons, of which the p orbital along the axis of Vzz holds 0.63 electrons, and the two across it 0.65 each on average. These counts move charge from anions to cations, so they compare only between sites with like neighbours, and to about 0.03 electron. In our tests an imbalance of under 0.2 electron followed the gradient poorly. In a few test crystals an s electron was worth about +3.6 mm/s of shift, and a p electron −0.4.", "The remaining notes are on the crystal's structure and ground state.", "Spin–orbit coupling takes the ground state's density of states at the Fermi level from 0.00 to 0.10 per eV per atom."]}, "run_times": {"this_property": ["Our DFT code, r²SCAN+rVV10 single point with electric field gradients (7 atoms, 160 k-points): 40 s on 4 vCPUs (Intel Xeon).", "Our DFT code, r²SCAN+rVV10 single point (7 atoms, 160 k-points): 32 s on 4 vCPUs (Intel Xeon).", "Together these used 4.8 vCPU-minutes."]}}